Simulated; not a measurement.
{"formula": "Cd2Ge3O8", "space_group": "C2/m", "property": "band gap", "method": {"name": "HSE06, without phonons or spin–orbit coupling, but for the values that name the coupling", "program": "dft", "known_error": "In our tests on 31 oxides and halides of Zn, Cd, Ga, In, Ge, Sn or Sb, HSE06's gap was nearly always narrower than the measured one, by 0.55 eV on average."}, "notes": ["Coordinates of k are in the reciprocal axes of the conventional cell."], "structure": {"cell": {"a": 10.869, "b": 5.842, "c": 4.934, "beta": 109.43}, "sites": [["Cd", "4i", 0.2787, 0, 0.8394], ["Ge", "2a", 0, 0, 0], ["Ge", "4h", 0, 0.2628, 0.5], ["O", "4i", 0.0975, 0, 0.4017], ["O", "4i", 0.395, 0, 0.5476], ["O", "8j", 0.1008, 0.2213, 0.8884]], "relaxed_in": "r²SCAN", "starting_structure": "a calculated one from the Alexandria database"}, "values": {"band_gap_eV": 3.6, "gap_type": "indirect", "valence_top_at": "zone-boundary point k = (0, 0, 0.5)", "conduction_bottom_at": "Γ", "least_direct_gap_eV": 3.68, "least_direct_gap_at": "Γ", "band_gap_with_spin_orbit_eV": 3.6}, "ground_state": {"method": "r²SCAN", "program": "dft", "energy_above_hull_meV_per_atom": 0, "band_gap_eV": 2.47, "magnetic_order": "none"}, "notes_on_the_results": {"notes": ["Spin–orbit coupling doesn't change the gap in r²SCAN on this structure, and so is taken not to change HSE06's."]}, "run_times": {"this_property": ["HSE06 single point with band energies (13 atoms, 64 k-points, bands at 1 k-point): 13 s on 16 vCPUs (AMD EPYC).", "r²SCAN+SOC single point with band energies (13 atoms, 72 k-points, with a search for the band edges over many further k-points): 12 s on 16 vCPUs (AMD EPYC).", "Together these used 6.7 vCPU-minutes.", "Of these, the runs added for a study of the band edges with spin–orbit coupling (methods run: r²SCAN+SOC) used 3.2 vCPU-minutes.", "A calculation may also rest on runs that weren't added for it."]}}